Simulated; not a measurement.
{"formula": "Ho3Ag4Sn4", "space_group": "Immm", "property": "surface energy and work function", "of": {"face": "(1 2 1)", "termination": "Ag, with Sn at 0.17 Å beneath it as cut"}, "method": {"name": "r²SCAN on a slab", "program": "our DFT code", "known_error": "In our r²SCAN tests, work functions were 0.2 eV too low on average and up to 0.7 (37 faces of 16 crystals), and five elements' mean surface energies within 21% of measurement; compounds' are untested."}, "notes": ["The surface stress is rough: in our test on one face of a metal, it went from 0.8 to 1.9 N/m with the mesh and the thickness.", "The cut breaks 8.9 Ho–Sn (3.18 to 3.32 Å), 6.7 Ag–Sn (2.77 to 2.80 Å), 6.7 Ho–Ag (3.23 to 3.36 Å), 2.2 Ag–Ag (2.91 Å) and 1.1 Sn–Sn (2.87 Å) bonds per nm², for the two new faces together.", "The slab is bare and stoichiometric. A learned potential (PET-OMat) chose its cut and starting positions, from which r²SCAN relaxed it, with its middle held. A reconstruction may have been missed, and no other thickness was tried.", "The values leave out spin–orbit coupling.", "The remaining notes are on the crystal's structure and ground state.", "Ho is calculated as trivalent, with its 4f electrons held in the core, so their moment and levels are left out. Its PAW file is pslibrary's, regenerated with an added f projector that was set by agreement with VASP.", "r²SCAN puts grey tin, the reference for Sn, about 0.1 eV per atom too far below white tin, the metal (against the real difference in Mehl et al., arXiv:2010.07168). So a metal's formation energy can be about 0.1 eV too high for each Sn atom, as our fit to measured intermetallics also finds, with a wide scatter. That changes its energy above the hull only where elemental Sn is a competing phase.", "The ground state's values with spin–orbit coupling are our DFT code's without it, plus the changes that VASP finds in r²SCAN, since our DFT code can't add it with our PAW files that hold 4f electrons in the core."], "structure": {"cell": {"a": 4.536, "b": 7.322, "c": 15.165}, "sites": [["Ho", "2a", 0, 0, 0], ["Ho", "4j", 0.5, 0, 0.3715], ["Ag", "8l", 0, 0.3013, 0.3281], ["Sn", "4h", 0, 0.1958, 0.5], ["Sn", "4i", 0, 0, 0.2142]], "relaxed_in": "r²SCAN", "starting_structure": "a calculated one from the Materials Project", "slab": {"atoms": 44, "thickness_A": 11.2, "surface_cell": {"a": 8.72, "b": 10.83, "gamma": 107.7}}}, "values": {"surface_energy_J_per_m2": 0.95, "work_function_eV": 4.21, "tensile_surface_stress_averaged_over_directions_N_per_m": 1.3, "outer_atoms_move_out_from_slab_middle_A": {"Ag": -0.24}}, "ground_state": {"method": "r²SCAN", "program": "our DFT code", "energy_above_hull_meV_per_atom": 17, "magnetic_order_without_4f_moments": "none"}, "run_times": {"this_property": ["The learned potential PET-OMat, first guess at the structure, which DFT may not use (11 atoms): 14 s on 4 vCPUs (AMD EPYC).", "The learned potential PET-OMat, screening and relaxations of candidate slabs, 3 runs (at most 112 atoms): from 56 s (1 face) to 6.6 min (13 faces) on 16 vCPUs (AMD EPYC), summing to 9.3 min.", "Our DFT code, r²SCAN relaxation in a fixed cell, 4 runs (cell with vacuum): from 46 s (22 atoms, 40 k-points, 7 steps) to 2.2 min (44 atoms, 20 k-points, 8 steps) on 16 vCPUs (AMD EPYC), summing to 6.1 min.", "Our DFT code, r²SCAN single point, 8 runs: from 48 s (11 atoms, 864 k-points) to 95 s (44 atoms, 35 k-points, cell with vacuum) on 16 vCPUs (AMD EPYC), summing to 9.1 min.", "Together these used 6.5 vCPU-hours.", "These runs were for 4 cuts of its faces together."]}}